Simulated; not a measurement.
{"formula": "Mo2Fe3Ge", "space_group": "R-3m", "property": "electric field gradients and quadrupole couplings", "method": {"name": "r²SCAN", "program": "dft", "known_error": "In our tests on 74 crystals, none a known magnet or with a U, 83 quadrupole couplings lay typically 10% from the measured ones, but small ones can be far off, and in four salts with nearly degenerate d orbitals Fe's Mössbauer splittings were mostly 1.6 to 3 times too large."}, "notes": ["The gradients are for atoms at rest. Vzz is the tensor's principal value of largest size. A coupling is the size of eQVzz/h, for the isotope's tabulated quadrupole moment Q (Stone, IAEA, INDC(NDS)-0833, 2021).", "The gradients are those of the magnetic state, whose order, uneven filling of the orbitals or slight distortion can give a site a gradient or an asymmetry that the structure's symmetry forbids. Where it makes a site's atoms differ, the largest is given. An NQR line leaves out the hyperfine field of that order, which would split it.", "The remaining notes are on the crystal's structure and ground state.", "r²SCAN puts the magnetic metals Cr, Fe and Co too low in energy beside many of their compounds, so one that has been made can seem unstable, most of all where that element is among its competing phases.", "r²SCAN can give a metal moments that are too large, or that the real one lacks, and can choose the wrong order."], "caution": "Some of these results are doubtful; see the notes after them.", "values": {"sites": {"Mo": {"Vzz_1e21_V_per_m2": -4.57, "asymmetry": 0.0, "isotope": "95Mo", "quadrupole_coupling_size_MHz": 2.43, "highest_NQR_line_MHz": 0.729}, "Fe": {"Vzz_1e21_V_per_m2": -5.3, "asymmetry": 0.92}, "Ge": {"Vzz_1e21_V_per_m2": -5.26, "asymmetry": 0.0, "Vzz_axis": "along c", "isotope": "73Ge", "quadrupole_coupling_size_MHz": 24.9, "highest_NQR_line_MHz": 4.16}}}, "structure": {"cell": {"a": 4.767, "c": 12.064}, "sites": [["Mo", "6c", 0, 0, 0.3751], ["Fe", "9d", 0.5, 0, 0.5], ["Ge", "3a", 0, 0, 0]], "relaxed_in": "r²SCAN", "starting_structure": "a calculated one from the Alexandria database"}, "ground_state": {"method": "r²SCAN", "program": "dft", "energy_above_hull_meV_per_atom": 57, "magnetic_order": "ferromagnetic"}, "notes_on_the_results": {"notes": ["By Löwdin's projections, Ge's p orbital along the axis of Vzz holds 1.12 electrons, and the two across it 1.08 each on average. These counts move charge from anions to cations, so they compare only between sites with like neighbours, and to about 0.03 electron. In our tests an imbalance of under 0.2 electron followed the gradient poorly.", "At Mo and Fe, a coarser mesh of k-points may change the gradient by up to a quarter, or by 0.04 × 10²¹ V/m² where it is small.", "Where the asymmetry is near 1, Vzz's sign and axis say little."]}, "run_times": {"this_property": ["r²SCAN single point with electric field gradients, 2 runs (6 atoms, spin-polarised): 31 s (2,646 k-points) and 69 s (17×17×17 k-mesh) on 16 vCPUs (AMD EPYC).", "r²SCAN single point (6 atoms, 1,296 k-points, spin-polarised): 76 s on 4 vCPUs (AMD EPYC).", "Together these used 32 vCPU-minutes."]}}